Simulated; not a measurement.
{"series": "Guests put into the same voids of amorphous Zr₄₁Si₁₁N₄₈, in which only the guest changes", "guest": "Zr", "host": "amorphous Zr₄₁Si₁₁N₄₈", "what": "One extra Zr atom, put in turn into each cell's roomiest void and the roomiest that lies 4.5 Å or more from that, and the lowest way that was found out of the place in which it comes to rest. That can be the site of a host atom, which it has pushed away. These are single hops, often uphill or with neighbours moving too, and not a path across the film.", "method": "Plane-wave PAW DFT in our DFT code, in neutral cells at the host's own lattice, with a Gaussian smearing of 0.1 eV and no vibrational terms. r²SCAN relaxed the atoms to about 0.025 eV/Å, and ran climbing-image elastic bands to 0.06, at the one k-point (¼, ¼, ¼) and without the program's default test that a top has only one unstable direction. Its energies are single points with a search for lower electronic states, on a shifted 2×2×2 mesh, with a smooth cutoff centred on 510 eV, and are extrapolated to no smearing. PBEsol and RPBE have the same structures, scaled to the host's volume in that functional, with no relaxation or search of their own, so a very low barrier can come out negative. They start from r²SCAN's state, or for a foreign guest from V to Ni afresh, with a moment on it.", "search": "The learned potential PET-MAD-S 1.6 let the guest fall, up to six times, to any lower state that it found within 2 Å or behind a barrier under 0.3 eV. It then pulled it in up to 16 directions until it rested in a well 2 Å or more away, and relaxed up to six of those paths. r²SCAN ran up to four of the lowest. From r²SCAN's start, another learned potential then made bands to up to 32 points around the guest, and r²SCAN ran up to three of the lowest. Where r²SCAN met a lower start, both searches proposed again from there, for up to six rounds in all. r²SCAN's lowest band from the last start that moves the guest 1.8 Å or more is given, with any that ends in a well preferred. In 2 of the voids a like guest's result pointed to a much lower path or site, so its path, or its whole structure with this guest in its place, was tried too, with more rounds from any lower start. ", "definitions": "The solution energy is the cell's with the guest, less the host's and that of an atom of the guest's element. Where the host relaxed to a lower state once the guest was taken out, that state is the reference (host_settled_by_eV). The barrier is the path's top over its start, and the top over the element is the sum of those two. Any settling of the glass along the path counts in its top and end. An element's reference is its crystal, relaxed in each functional: hexagonal close-packed Zr. A rate is (kT/h) exp(−barrier/kT), with that prefactor assumed, for a guest that is already at the start. It ignores the hop back, and so is no rate of diffusion. Neighbours lie within 0.45 Å of the sum of the two covalent radii. Charges and volumes are Bader's, and are null where the program warned of unstable basins at or beside the guest, and for Be, whose charges proved erratic. Moments are Hirshfeld's, and in a host that is otherwise no magnet a small one on the cell alone may be an artefact. atoms_near lists those within 3.6 Å of the guest, by their x, y and z from it in Å. band is at the one k-point, and gives each image's distance of the guest from its start in Å, and its energy in eV. Of the other bands, an unfinished one was usually stopped as too high, so its top is no saddle, and one to no well ends under 0.05 eV below its top. band's_warnings are the program's own codes. estimated_change_at_a_relaxed_volume_eV comes from the pressures and the bulk modulus, and isn't included in any value.", "lab_check": "This missed its check. It rests on three loose measurements of Cu's activation energy, with a mark of 25% on average. The last probably includes the energy of solution, and our mean top over the element is 58% under it. We found no value that we could use for amorphous Ta–N, Ta–Si–N, Ti–Si–N, W–N or a carbide. In 32 scored cases in metallic glasses the same barrier was on average 53% off, and too low in all. So these single hops' barriers and rates shouldn't be taken for those of long-range diffusion. No solution energy was checked.", "known_errors": "Sites differ, so in nitrides and carbides a case's mean solution energy has a standard error of about 0.24 eV (34% of its typical size), and its mean barrier one of 0.23 eV (18%). In other hosts those are 0.16 eV (26%) and 0.18 eV (16%). A missed path leaves a barrier too high, and a missed site leaves a solution energy too high and usually its barrier too low. A settling of the glass that no run exposed counts as binding, and leaves a solution energy too low. The later rounds of the search lowered the first round's top by over 0.1 eV in 161 of 791 voids. In 5% of hops the motion across the top is chiefly the host's, so the barrier of the guest's own step may differ. In 15 cases, a search twice as hard from another seed moved 90 solution energies by a mean of 0.24 eV (31% of their mean size): 22 down and 14 up by over 0.1 eV, and at worst by 2.0. It moved 88 barriers by a mean of 0.29 eV (22% of their mean size): 22 down and 24 up by over 0.1 eV, and at worst by 2.5. It moved those 15 cases' mean barriers by a mean of 0.16 eV (12% of their mean size). Going from the one k-point to the mesh moved 1309 barriers of voids and vacancies by a mean of 0.05 eV (5% of their mean size), and a 3×3×3 mesh then moved 16 voids' barriers by a mean of 0.02 eV (1% of their mean size). VASP's r²SCAN, on the same structures, differed from 23 barriers by a mean of 0.005 eV (0.5% of their mean size). The test of a top's order left 13 voids' barriers unchanged, 12 of them in metallic glasses. Three more, in trial cells of nitrides, gave no comparison, as the repeat found a lower start. No larger cell was tried.", "the_host": {"cells": "3 periodic cells with no surface, chosen from four or five for a low energy and no strong Bragg peak, though so small a cell can be partly ordered or demixed. Learned potentials quenched them from the melt (NEP89, under 1 GPa, at about 100 and 500 K/ps; PET-MAD-S 1.6 at about 200 K/ps), with springs to keep hot anions from pairing. The learned PET-MAD-S 1.6 annealed each briefly and kept whichever of 430 or more local disturbances, swaps of unlike atoms among them, lowered it, and r²SCAN relaxed it to about zero stress. Such a glass can still settle further, and a deposited film can be more porous, less pure or crystalline.", "atoms_in_a_cell": {"N": 54, "Si": 12, "Zr": 46}, "in_r²SCAN_without_spin": {"density_g_cm3": 5.44, "one_cell's_rough_bulk_modulus_GPa": 140, "states_at_the_Fermi_level_per_eV_and_atom": 0.15}}, "over_the_voids": {"solution_energy_eV": {"count": 6, "r²SCAN's_range": [-1.98, 0.83], "r²SCAN's_standard_error": 0.4, "methods'_agreement_beyond_0.05_eV": {"on_each_member's_sign": {"agree": 5, "disagree": 1}, "on_each_pair's_order": {"agree": 12, "disagree": 0, "too_close_to_tell": 3}}}, "barrier_eV": {"count": 6, "r²SCAN's_range": [0.66], "r²SCAN's_standard_error": 0.18, "methods'_agreement_beyond_0.05_eV": {"on_each_member's_sign": {"agree": 6, "disagree": 0}, "on_each_pair's_order": {"agree": 11, "disagree": 3, "too_close_to_tell": 1}}}, "top_over_the_element_eV": {"count": 6, "r²SCAN's_range": [2.54], "r²SCAN's_standard_error": 0.46, "methods'_agreement_beyond_0.05_eV": {"on_each_member's_sign": {"agree": 5, "disagree": 1}, "on_each_pair's_order": {"agree": 14, "disagree": 0, "too_close_to_tell": 1}}}}, "voids": [{"cell": 1, "solution_energy_eV": {"r²SCAN": 0.83, "PBEsol": 0.24, "RPBE": 0.77}, "barrier_eV": {"r²SCAN": 1.71, "PBEsol": 1.36, "RPBE": 1.56}, "top_over_the_element_eV": {"r²SCAN": 2.54, "PBEsol": 1.61, "RPBE": 2.33}, "end_over_start_eV": {"r²SCAN": 1.35, "PBEsol": 1.11, "RPBE": 1.28}, "log10_of_the_hop's_rate_per_s": {"100 °C": {"r²SCAN": -10.3, "PBEsol": -5.5, "RPBE": -8.2, "spread": 4.8}, "400 °C": {"r²SCAN": 0.3, "PBEsol": 2.9, "RPBE": 1.5, "spread": 2.6}}, "host_settled_by_eV": {"r²SCAN": 0.08}, "in_r²SCAN": {"start's_distance_from_the_void_Å": 1.3, "at_the_start": {"neighbours": {"N": {"count": 5, "shortest_Å": 2.1, "mean_Å": 2.18}, "Zr": {"count": 10, "shortest_Å": 2.93, "mean_Å": 3.43}}, "charge_e": 2.12, "volume_Å³": 12.4, "moment_μB": 0.0}, "host_atoms_displaced_over_1_Å_at_the_start": {"Zr": 2}, "rise_in_the_cell's_pressure_on_insertion_GPa": 0.97, "estimated_change_at_a_relaxed_volume_eV": {"solution_energy": -0.03, "barrier": 0.03}, "at_the_top": {"neighbours": {"N": {"count": 5, "shortest_Å": 2.26, "mean_Å": 2.49}, "Si": {"count": 1, "shortest_Å": 3.1, "mean_Å": 3.1}, "Zr": {"count": 7, "shortest_Å": 2.88, "mean_Å": 3.22}}, "charge_e": 1.7, "volume_Å³": 15.5, "moment_μB": 0.0}, "moving_most_across_the_top": "the guest", "at_the_end": {"neighbours": {"N": {"count": 4, "shortest_Å": 2.3, "mean_Å": 2.45}, "Si": {"count": 2, "shortest_Å": 2.7, "mean_Å": 2.83}, "Zr": {"count": 8, "shortest_Å": 2.71, "mean_Å": 3.29}}, "charge_e": 1.44, "volume_Å³": 15.5, "moment_μB": 0.0}, "jump_Å": 2.44, "neighbours_left_behind": 7, "other_atoms_that_moved_over_1_Å": [], "band": [[0.0, 0.0], [0.1, 0.03], [0.1, 0.17], [0.2, 0.26], [0.9, 1.46], [1.6, 1.76], [2.2, 1.48], [2.4, 1.39]], "other_bands'_tops_eV": ["1.93", "1.82 (to no well)", "3.33 (unfinished)"], "moved_with_spin": false, "rise_in_the_cell's_pressure_from_start_to_top_GPa": -0.7}}, {"cell": 1, "solution_energy_eV": {"r²SCAN": -0.01, "PBEsol": -0.44, "RPBE": 0.09}, "barrier_eV": {"PBEsol": 1.53, "RPBE": 1.46}, "top_over_the_element_eV": {"r²SCAN": 1.58, "PBEsol": 1.09, "RPBE": 1.55}, "end_over_start_eV": {"r²SCAN": -0.87, "PBEsol": -1.28, "RPBE": -0.83}, "log10_of_the_hop's_rate_per_s": {"100 °C": {"r²SCAN": -8.6, "PBEsol": -7.7, "RPBE": -6.9, "spread": 1.7}, "400 °C": {"r²SCAN": 1.2, "PBEsol": 1.7, "RPBE": 2.2, "spread": 1.0}}, "host_settled_by_eV": {"r²SCAN": 0.08}, "in_r²SCAN": {"start's_distance_from_the_void_Å": 2.3, "at_the_start": {"neighbours": {"N": {"count": 3, "shortest_Å": 2.1, "mean_Å": 2.18}, "Si": {"count": 2, "shortest_Å": 2.68, "mean_Å": 2.93}, "Zr": {"count": 8, "shortest_Å": 3.02, "mean_Å": 3.48}}, "charge_e": 1.72, "volume_Å³": 15.7, "moment_μB": 0.1, "cell's_moment_μB": 0.6}, "host_atoms_displaced_over_1_Å_at_the_start": {"Zr": 2}, "rise_in_the_cell's_pressure_on_insertion_GPa": 1.39, "estimated_change_at_a_relaxed_volume_eV": {"solution_energy": -0.07, "barrier": -0.02}, "at_the_top": {"neighbours": {"N": {"count": 3, "shortest_Å": 2.17, "mean_Å": 2.28}, "Si": {"count": 2, "shortest_Å": 2.52, "mean_Å": 2.7}, "Zr": {"count": 6, "shortest_Å": 2.86, "mean_Å": 3.23}}, "charge_e": 1.26, "volume_Å³": 17.2, "moment_μB": 0.0, "atoms_near": "N 1.83 0.90 0.73; N -1.70 -0.09 -1.53; N 0.68 -1.46 -1.75; Si -1.12 -1.40 1.77; Zr 2.66 -0.76 -0.72; Si -0.52 -0.70 -2.74; Zr 0.33 2.55 1.53; Zr -2.76 1.18 -0.04; Zr -1.30 -2.63 -0.80; N -1.73 1.98 1.67"}, "moving_most_across_the_top": "the guest", "at_the_end": {"neighbours": {"N": {"count": 4, "shortest_Å": 2.05, "mean_Å": 2.16}, "Si": {"count": 1, "shortest_Å": 3.07, "mean_Å": 3.07}, "Zr": {"count": 9, "shortest_Å": 3.04, "mean_Å": 3.45}}, "charge_e": 2.0, "volume_Å³": 14.2, "moment_μB": 0.0}, "jump_Å": 2.88, "neighbours_left_behind": 6, "other_atoms_that_moved_over_1_Å": ["Zr 2.8", "Zr 1.7"], "band": [[0.0, 0.0], [0.5, 0.41], [1.2, 1.64], [1.6, 1.39], [1.7, 1.15], [1.7, 0.81], [1.9, 1.13], [1.9, 1.46], [2.1, 1.52], [2.5, 0.25], [2.9, -0.85]], "other_bands'_tops_eV": ["2.05", "1.96 (unfinished)", "2.05 (unfinished)", "2.46 (unfinished)"], "moved_with_spin": false, "rise_in_the_cell's_pressure_from_start_to_top_GPa": 0.16}}, {"cell": 2, "solution_energy_eV": {"r²SCAN": -0.96, "PBEsol": -1.43, "RPBE": -0.81}, "barrier_eV": {"PBEsol": 1.84}, "top_over_the_element_eV": {"PBEsol": 0.41, "RPBE": 0.98}, "end_over_start_eV": {"PBEsol": 1.67, "RPBE": 1.66}, "log10_of_the_hop's_rate_per_s": {"100 °C": {"r²SCAN": -13.1, "PBEsol": -12.0, "RPBE": -11.4, "spread": 1.7}, "400 °C": {"r²SCAN": -1.3, "PBEsol": -0.7, "RPBE": -0.3, "spread": 1.0}}, "in_r²SCAN": {"start's_distance_from_the_void_Å": 0.5, "at_the_start": {"neighbours": {"N": {"count": 3, "shortest_Å": 2.22, "mean_Å": 2.28}, "Si": {"count": 2, "shortest_Å": 2.58, "mean_Å": 2.66}, "Zr": {"count": 7, "shortest_Å": 2.9, "mean_Å": 3.35}}, "charge_e": 1.66, "volume_Å³": 14.5, "moment_μB": 0.0}, "host_atoms_displaced_over_1_Å_at_the_start": {}, "rise_in_the_cell's_pressure_on_insertion_GPa": 0.64, "estimated_change_at_a_relaxed_volume_eV": {"solution_energy": -0.01, "barrier": 0.0}, "at_the_top": {"neighbours": {"N": {"count": 3, "shortest_Å": 2.3, "mean_Å": 2.5}, "Si": {"count": 4, "shortest_Å": 2.56, "mean_Å": 2.89}, "Zr": {"count": 5, "shortest_Å": 2.87, "mean_Å": 3.25}}, "charge_e": 1.45, "volume_Å³": 15.7, "moment_μB": 0.0, "cell's_moment_μB": 0.4}, "moving_most_across_the_top": "the guest", "at_the_end": {"neighbours": {"N": {"count": 3, "shortest_Å": 2.21, "mean_Å": 2.31}, "Si": {"count": 4, "shortest_Å": 2.59, "mean_Å": 2.9}, "Zr": {"count": 6, "shortest_Å": 2.84, "mean_Å": 3.39}}, "charge_e": 1.57, "volume_Å³": 15.2, "moment_μB": 0.0, "cell's_moment_μB": 0.3}, "jump_Å": 2.14, "neighbours_left_behind": 6, "other_atoms_that_moved_over_1_Å": ["Zr 1.4"], "band": [[0.0, 0.0], [0.1, 0.15], [0.4, 0.17], [0.6, 0.3], [0.9, 0.92], [1.2, 1.42], [1.7, 1.84], [2.0, 1.77], [2.1, 1.75]], "other_bands'_tops_eV": ["2.13", "2.52", "2.52 (unfinished)", "2.95 (unfinished)"], "moved_with_spin": false, "rise_in_the_cell's_pressure_from_start_to_top_GPa": -0.02}}, {"cell": 2, "solution_energy_eV": {"r²SCAN": -0.86, "PBEsol": -1.32, "RPBE": -0.85}, "barrier_eV": {"r²SCAN": 0.66, "PBEsol": 0.88, "RPBE": 0.69}, "top_over_the_element_eV": {"r²SCAN": -0.2, "PBEsol": -0.43, "RPBE": -0.15}, "end_over_start_eV": {"r²SCAN": 0.13, "PBEsol": 0.35, "RPBE": 0.22}, "log10_of_the_hop's_rate_per_s": {"100 °C": {"r²SCAN": 4.0, "PBEsol": 0.9, "RPBE": 3.5, "spread": 3.1}, "400 °C": {"r²SCAN": 8.2, "PBEsol": 6.5, "RPBE": 8.0, "spread": 1.7}}, "in_r²SCAN": {"start's_distance_from_the_void_Å": 1.7, "at_the_start": {"neighbours": {"N": {"count": 4, "shortest_Å": 2.04, "mean_Å": 2.19}, "Si": {"count": 1, "shortest_Å": 2.72, "mean_Å": 2.72}, "Zr": {"count": 7, "shortest_Å": 2.95, "mean_Å": 3.33}}, "charge_e": 1.99, "volume_Å³": 13.2, "moment_μB": 0.0}, "host_atoms_displaced_over_1_Å_at_the_start": {"Si": 1}, "rise_in_the_cell's_pressure_on_insertion_GPa": 1.13, "estimated_change_at_a_relaxed_volume_eV": {"solution_energy": -0.04, "barrier": -0.02}, "at_the_top": {"neighbours": {"N": {"count": 3, "shortest_Å": 1.96, "mean_Å": 2.18}, "Si": {"count": 2, "shortest_Å": 2.83, "mean_Å": 2.9}, "Zr": {"count": 9, "shortest_Å": 2.91, "mean_Å": 3.57}}, "charge_e": 1.98, "volume_Å³": 14.1, "moment_μB": 0.0, "cell's_moment_μB": 0.3}, "moving_most_across_the_top": "the guest", "at_the_end": {"neighbours": {"N": {"count": 4, "shortest_Å": 2.05, "mean_Å": 2.29}, "Si": {"count": 2, "shortest_Å": 2.59, "mean_Å": 2.74}, "Zr": {"count": 9, "shortest_Å": 3.18, "mean_Å": 3.54}}, "charge_e": 1.97, "volume_Å³": 13.5, "moment_μB": 0.0}, "jump_Å": 2.03, "neighbours_left_behind": 6, "other_atoms_that_moved_over_1_Å": ["Si 1.1"], "band": [[0.0, 0.0], [0.3, 0.19], [1.1, 0.72], [1.5, 0.61], [1.6, 0.56], [1.8, 0.51], [1.9, 0.65], [2.0, 0.27], [2.0, 0.13]], "other_bands'_tops_eV": ["1.73", "2.00 (unfinished)", "3.23 (unfinished)"], "moved_with_spin": false, "rise_in_the_cell's_pressure_from_start_to_top_GPa": 0.18}}, {"cell": 3, "solution_energy_eV": {"r²SCAN": -1.98, "PBEsol": -2.17, "RPBE": -1.65}, "barrier_eV": {"PBEsol": 1.62, "RPBE": 1.4}, "top_over_the_element_eV": {"PBEsol": -0.54, "RPBE": -0.25}, "end_over_start_eV": {"PBEsol": 0.78, "RPBE": 0.54}, "log10_of_the_hop's_rate_per_s": {"100 °C": {"r²SCAN": -8.6, "PBEsol": -9.0, "RPBE": -6.0, "spread": 3.0}, "400 °C": {"r²SCAN": 1.3, "PBEsol": 1.0, "RPBE": 2.7, "spread": 1.7}}, "host_settled_by_eV": {"r²SCAN": 0.16}, "in_r²SCAN": {"start's_distance_from_the_void_Å": 0.9, "at_the_start": {"neighbours": {"N": {"count": 5, "shortest_Å": 2.1, "mean_Å": 2.19}, "Si": {"count": 2, "shortest_Å": 2.77, "mean_Å": 3.0}, "Zr": {"count": 8, "shortest_Å": 3.21, "mean_Å": 3.53}}, "charge_e": 2.27, "volume_Å³": 12.1, "moment_μB": 0.0}, "host_atoms_displaced_over_1_Å_at_the_start": {"N": 1, "Si": 1}, "rise_in_the_cell's_pressure_on_insertion_GPa": 0.83, "estimated_change_at_a_relaxed_volume_eV": {"solution_energy": -0.05, "barrier": -0.08}, "at_the_top": {"neighbours": {"N": {"count": 4, "shortest_Å": 2.04, "mean_Å": 2.22}, "Si": {"count": 1, "shortest_Å": 3.24, "mean_Å": 3.24}, "Zr": {"count": 7, "shortest_Å": 2.93, "mean_Å": 3.38}}, "charge_e": 1.91, "volume_Å³": 15.6, "moment_μB": 0.0}, "moving_most_across_the_top": "the guest", "at_the_end": {"neighbours": {"N": {"count": 5, "shortest_Å": 2.09, "mean_Å": 2.18}, "Zr": {"count": 8, "shortest_Å": 3.17, "mean_Å": 3.49}}, "charge_e": 2.31, "volume_Å³": 13.4, "moment_μB": 0.0, "cell's_moment_μB": 0.9}, "jump_Å": 2.12, "neighbours_left_behind": 7, "other_atoms_that_moved_over_1_Å": ["Zr 2.2", "N 1.3", "N 1.3"], "band": [[0.0, 0.0], [0.2, 0.09], [0.3, 0.98], [1.0, 1.59], [1.5, 1.54], [1.8, 1.5], [2.1, 0.91]], "other_bands'_tops_eV": ["1.68", "1.77", "2.93 (unfinished)", "4.03 (unfinished)"], "moved_with_spin": false, "rise_in_the_cell's_pressure_from_start_to_top_GPa": 0.66}}, {"cell": 3, "doubts": ["Some of these results are doubtful; see the notes after them."], "solution_energy_eV": {"r²SCAN": -1.09, "PBEsol": -1.74, "RPBE": -0.83}, "end_over_start_eV": {"PBEsol": 0.0, "RPBE": -0.19}, "log10_of_the_hop's_rate_per_s": {"100 °C": {"r²SCAN": -5.7, "PBEsol": -4.9, "RPBE": -2.5, "spread": 3.2}, "400 °C": {"r²SCAN": 2.8, "PBEsol": 3.3, "RPBE": 4.6, "spread": 1.8}}, "host_settled_by_eV": {"r²SCAN": 0.39}, "in_r²SCAN": {"start's_distance_from_the_void_Å": 1.1, "at_the_start": {"neighbours": {"N": {"count": 3, "shortest_Å": 2.04, "mean_Å": 2.08}, "Si": {"count": 1, "shortest_Å": 2.68, "mean_Å": 2.68}, "Zr": {"count": 9, "shortest_Å": 3.11, "mean_Å": 3.47}}, "charge_e": 1.97, "volume_Å³": 13.6, "moment_μB": 0.0}, "host_atoms_displaced_over_1_Å_at_the_start": {"N": 2, "Si": 2, "Zr": 1}, "rise_in_the_cell's_pressure_on_insertion_GPa": 0.18, "estimated_change_at_a_relaxed_volume_eV": {"solution_energy": 0.0, "barrier": 0.0}, "at_the_top": {"neighbours": {"N": {"count": 4, "shortest_Å": 2.06, "mean_Å": 2.29}, "Si": {"count": 1, "shortest_Å": 2.75, "mean_Å": 2.75}, "Zr": {"count": 9, "shortest_Å": 3.03, "mean_Å": 3.43}}, "charge_e": 1.75, "volume_Å³": 15.3, "moment_μB": 0.0}, "moving_most_across_the_top": "the guest", "at_the_end": {"neighbours": {"N": {"count": 5, "shortest_Å": 2.09, "mean_Å": 2.2}, "Zr": {"count": 9, "shortest_Å": 3.1, "mean_Å": 3.42}}, "charge_e": 2.25, "volume_Å³": 12.3, "moment_μB": 0.0}, "jump_Å": 3.09, "neighbours_left_behind": 7, "other_atoms_that_moved_over_1_Å": ["Zr 2.2", "Zr 1.6", "Zr 1.2", "N 1.2"], "band": [[0.0, 0.0], [0.3, 0.67], [0.9, 0.91], [1.4, 1.04], [1.6, 1.05], [1.8, 0.99], [2.0, 0.97], [2.4, 1.32], [2.8, 1.14], [2.9, 0.22], [3.1, -0.26]], "other_bands'_tops_eV": ["1.36", "1.26 (to no well)", "2.05 (unfinished)", "2.71 (unfinished)"], "moved_with_spin": false, "rise_in_the_cell's_pressure_from_start_to_top_GPa": 0.66}, "notes_on_the_results": {"doubts": ["The host settled by 0.4 eV around this guest, so its cell is no longer quite the one that other guests met."]}}], "run_times": ["a search for paths on the learned potential PET-MAD-S 1.6 (113 atoms): 5,575 s on 16 vCPUs (AMD EPYC).", "r²SCAN relaxations and elastic bands in our DFT code, for a guest in a void, 21 runs (113 atoms): 30 to 109 s each on one H100.", "searches for saddles and their ends with a learned potential, and not DFT, 9 runs (113 atoms): 59 to 158 s each on one shared H100.", "searches for lower electronic states, and single points in r²SCAN, PBEsol and RPBE, in our DFT code, 10 runs (112 to 113 atoms): 27 to 114 s each on one H100.", "a search for paths on the learned potential PET-MAD-S 1.6, 4 runs (113 atoms): 2,111 to 3,073 s each on 4 vCPUs (AMD EPYC).", "r²SCAN relaxation of an element's crystal in our DFT code (2 atoms): 12 s on 8 vCPUs (AMD EPYC).", "PBEsol relaxation of an element's crystal in our DFT code (2 atoms): 8 s on 8 vCPUs (AMD EPYC).", "RPBE relaxation of an element's crystal in our DFT code (2 atoms): 9 s on 8 vCPUs (AMD EPYC).", "searches for lower electronic states, and single points in r²SCAN, PBEsol and RPBE, in our DFT code, 3 runs (112 atoms): 25 to 44 s each on one H200."]}